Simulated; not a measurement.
{"series": "POF3* → PF3* + O* on Ir(111)", "what_changes": "the layer that covers the face", "about": "These values are gathered from the members' own records, and the series may have further members that aren't given here. A pair of members is compared in the methods that have both. The methods disagree on it if two put it in opposite orders, each by more than any stated margin, and it's otherwise too close to tell if one is within that margin. Signs are counted likewise. A percentage is null where the mean size is within the margin. Agreement between methods doesn't show that they're right.", "quantities": [{"quantity": "the top above the free molecule, in eV", "methods_and_checks": ["Plane-wave PAW DFT. rev-vdW-DF2 made the structures and vibrations, from starts that learned potentials proposed, and r²SCAN+rVV10, optB88-vdW and RPBE are single points on those structures. optB88-vdW is close kin to rev-vdW-DF2, so their agreement shows little. RPBE has no dispersion, so it binds large fragments too weakly, to the slab and to each other. A star marks what is adsorbed. Energies are electronic, with no zero-point energy unless they say so. PET-MAD ran with D3 dispersion. A covered cell keeps its whole layer, and no barrier to getting through that is counted. Against 15 barriers of small molecules on Ru, Rh, Ir and NiAl, derived from measurements (three are those of functionals that match molecular beams, one of them RPBE), the mean absolute error was 0.41 eV (46% of the mean size) in rev-vdW-DF2, 0.50 (55%) in r²SCAN+rVV10, 0.35 (39%) in optB88-vdW and 0.16 (18%) in RPBE. On average rev-vdW-DF2 put the 7 from the gas 0.56 eV (77%) too low, the 5 splittings on the surface 0.29 eV (31%) too low and the 3 recombinations 0.28 eV (22%) too high. In rev-vdW-DF2, 29 differences between them of over 0.2 eV (0.87 on average) were 58% off, and 86% had the right sign. So rev-vdW-DF2 missed our pass mark (0.2 eV and 25%, with differences under 50% off and 85% right in sign). RPBE met it. Trends between faces are barely tested. No measured case had a halogen, a precursor or a large ligand, or was on Mo or a silicide. That check is of clean faces. Among spectators only two values were checked, water's binding among O on Ru and CO's barrier to burning among O on Rh (with 0.44 of a layer, against the measured 0.5), and the mean absolute error was 0.18 eV (20% of the mean size) in rev-vdW-DF2, 0.33 (37%) in r²SCAN+rVV10, 0.18 (21%) in optB88-vdW and 0.27 (30%) in RPBE. These are too few for a pass."], "members": [{"member": "none", "rev-vdW-DF2": -0.4, "r²SCAN+rVV10": -0.59, "optB88-vdW": -0.41, "RPBE": 0.59}, {"member": "PF3*, 3 in the cell, or 2.9 a nm²", "note": "Its own record lists doubts.", "rev-vdW-DF2": -0.47, "r²SCAN+rVV10": -0.65, "optB88-vdW": -0.54, "RPBE": 0.64}], "agreement": {"margin": 0.05, "all methods but RPBE": {"on_each_member's_sign": {"agree": 2, "disagree": 0}, "on_each_pair's_order": {"agree": 1, "disagree": 0}}, "all methods": {"on_each_member's_sign": {"agree": 0, "disagree": 2}, "on_each_pair's_order": {"agree": 0, "disagree": 0, "too_close_to_tell": 1}}, "r²SCAN+rVV10 against rev-vdW-DF2": {"on_each_member's_sign": {"agree": 2, "disagree": 0}, "on_each_pair's_order": {"agree": 1, "disagree": 0}, "mean_difference": -0.185, "mean_absolute_difference_as_percent_of_the_mean_size": 42.5, "mean_absolute_difference_in_changes_between_members_as_percent_of_their_mean_size": 14.3}, "optB88-vdW against rev-vdW-DF2": {"on_each_member's_sign": {"agree": 2, "disagree": 0}, "on_each_pair's_order": {"agree": 1, "disagree": 0}, "mean_difference": -0.04, "mean_absolute_difference_as_percent_of_the_mean_size": 9.2, "mean_absolute_difference_in_changes_between_members_as_percent_of_their_mean_size": 85.7}, "RPBE against rev-vdW-DF2": {"on_each_member's_sign": {"agree": 0, "disagree": 2}, "on_each_pair's_order": {"agree": 0, "disagree": 0, "too_close_to_tell": 1}, "mean_difference": 1.05, "mean_absolute_difference_as_percent_of_the_mean_size": 241.4, "mean_absolute_difference_in_changes_between_members_as_percent_of_their_mean_size": 171.4}}}]}